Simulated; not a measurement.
{"formula": "AgCuCdSnSe4", "space_group": "I-4", "property": "point defect", "of": {"defect": "Se vacancy"}, "method": {"name": "HSE06 supercell at one k-point, with the atoms held where r²SCAN+rVV10 left them after a search in PBEsol, and corrected for its size", "program": "VASP 6.6.1, with our DFT code for the band gap and the permittivities, and pydefect 0.10.1 for the correction", "known_error": "Seven anion vacancies' levels were 0.5 eV from measured ones on average; those tests had no host whose gap r²SCAN closes."}, "notes": ["VASP then ran HSE06 on one of the defect's structures and on the perfect cell, with the atoms held. Those are the states that were stable in r²SCAN or might become so, and the hybrid hasn't tested any other charge. The valence-band top is the perfect cell's highest level, moved by r²SCAN's step from its k-point to the true top, and the gap of 0.6 eV is HSE06's by our DFT code.", "The values leave out spin–orbit coupling.", "The remaining notes are on the crystal's structure and ground state.", "r²SCAN+rVV10 puts Cu's and Ag's filled d levels too high, so such a compound's gap is typically 0.6 to 1.1 eV too narrow, and can close."], "caution": "Some of these results are doubtful; see the notes after them.", "structure": {"cell": {"a": 5.824, "c": 12.162}, "sites": [["Ag", "2a", 0, 0, 0], ["Cu", "2c", 0, 0.5, 0.25], ["Cd", "2b", 0, 0, 0.5], ["Sn", "2d", 0, 0.5, 0.75], ["Se", "8g", 0.2362, 0.2599, 0.1341]], "relaxed_in": "r²SCAN+rVV10", "starting_structure": "a calculated one from the Open Quantum Materials Database"}, "values": {"host_band_gap_eV": 0.61, "stable_charges": [0], "further_charges_may_be_stable": true, "transition_levels": []}, "ground_state": {"method": "r²SCAN+rVV10", "program": "our DFT code", "energy_above_hull_meV_per_atom": 24, "magnetic_order": "none"}, "notes_on_the_results": {"notes": ["Charges from +2 to 0 were calculated, in a supercell of 48 atoms whose images lie 11.0 Å apart. There, at one mean-value k-point, away from Γ, VASP relaxed seven defect structures with PBEsol, and then, with r²SCAN+rVV10, the best at each charge that the defect held. A relaxation stops, often at its first step in the second functional, once it is predicted to gain under 4 meV more in the first or 8 meV in the second, and that gain is counted. One that runs out of steps may have up to 50 meV left. The size correction (after Kumagai and Oba) uses a static permittivity of 12.7 to 14.7 by axis, from our DFT code's perturbation theory with r²SCAN. That functional gives this crystal next to no gap, so the permittivity is a rough one, from a coarse k-mesh that avoids the points of high symmetry.", "The defect is neutral at every Fermi level, with no level found in the gap. No positive state was found to be stable in the gap. No negative state was found to be stable in the gap.", "Counting from the valence-band top, the study from r²SCAN+rVV10's energies, in the same gap, has no level in the gap.", "At a charge of 0, its nearest Cu (at first 2.42 Å away) moves about 0.65 Å outwards, its nearest Sn (at first 2.58 Å away) moves about 0.55 Å inwards, its nearest Ag (at first 2.62 Å away) moves about 0.5 Å outwards, and its nearest Cd (at first 2.64 Å away) moves about 0.7 Å outwards.", "No run was made at a negative charge, since the search stops where PBEsol shows no level of the defect's own for more electrons, so such a state isn't ruled out.", "In r²SCAN+rVV10 the crystal's bands meet or nearly do, so its step to the valence-band top is rough."]}, "run_times": {"this_property": ["Our DFT code, r²SCAN single point, 2 runs (8 atoms): 13 s (4×4×4 k-mesh) and 39 s (432 k-points) on 4 vCPUs (AMD EPYC).", "Our DFT code, r²SCAN single point with band energies, 2 runs (8 atoms, 245 k-points): 19 s (bands at 150 k-points) and 34 s (bands at 542 k-points) on 16 vCPUs (AMD EPYC).", "Our DFT code, r²SCAN single point with band energies, 2 runs (8 atoms): 13 s (5×5×5 k-mesh, bands at 4 k-points) and 25 s (245 k-points, bands at 3 k-points) on 4 vCPUs (AMD EPYC).", "Our DFT code, HSE06 single point, 2 runs (8 atoms, 75 k-points): 51 to 62 s each on 16 vCPUs (AMD EPYC).", "Our DFT code, HSE06 single point with band energies (8 atoms, 75 k-points, bands at 3 k-points): 1.8 min on 16 vCPUs (AMD EPYC).", "Our DFT code, r²SCAN DFPT permittivity and Born charges with their ground state (8 atoms, 4×4×4 k-mesh): 3.4 min on 16 vCPUs (AMD EPYC).", "Our DFT code, r²SCAN DFPT Γ-point phonons with their ground state (8 atoms, 4×4×4 k-mesh): 12 min on 16 vCPUs (AMD EPYC).", "pydefect, finite-size charge corrections, 5 runs: 2 to 3 s each on 4 vCPUs (AMD EPYC), summing to 11 s.", "Its runs, timed or not, include those on the perfect crystal, and the semilocal search for the defect's structures."]}}